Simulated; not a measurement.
{"formula": "SrMnInBr5", "space_group": "C2/c", "property": "refractive index and optical absorption", "method": {"name": "r²SCAN+U+rVV10 by independent particles, moved to HSE06's gap, without excitons, local fields, phonons or spin–orbit coupling", "program": "dft", "known_error": "We have no test on magnets, and in our tests on 54 other crystals with direct gaps over 1.2 eV, it missed the refractive index measured below the gap by 3% on average."}, "notes": ["In a magnet one shift for all transitions is crude, and those within an ion's own shell, which colour many such crystals, are missing.", "Spin–orbit coupling, which is left out, may change the gap and this spectrum.", "The onsets share the error of HSE06's gap. We have no test on such salts of divalent manganese, and in our tests on ten ionic halides without moments, to which it gave 4 to 6 eV, HSE06 was 1.1 to 2.6 eV narrower than the measured band gap.", "Coordinates of k are in the reciprocal axes of the conventional cell.", "The remaining notes are on the crystal's structure and ground state.", "In our tests on five chlorides and bromides, the gap in r²SCAN with a U was up to 1.5 eV too narrow.", "r²SCAN+U+rVV10 can choose the wrong magnetic order, or give one to a crystal that really has none."], "caution": "The crystal's structure or ground state is in some doubt; see the notes after the results.", "values": {"refractive_index_at_long_wavelengths": 1.86, "electronic_permittivity": 3.45, "refractive_index_at_589_nm": 1.91, "refractive_index_at_589_nm_by_polarisation": {"at 4° from c": 1.87, "nearly perpendicular to the bc plane": 1.93, "along b": 1.94}, "birefringence_at_long_wavelengths": 0.059, "birefringence_at_589_nm": 0.066, "abbe_number": 21, "onset_of_direct_absorption_at_1_per_μm_eV": 4.34, "onset_above_band_gap_eV": 0.1, "onset_of_direct_absorption_at_10_per_μm_eV": 4.52, "direct_absorption_at_589_nm_per_μm": 0, "efficiency_of_an_ideal_solar_cell_0.5_μm_thick_by_direct_absorption_percent": 0.0}, "structure": {"cell": {"a": 9.407, "b": 12.78, "c": 10.293, "beta": 112.19}, "sites": [["Sr", "4a", 0, 0, 0], ["Mn", "4e", 0, 0.3211, 0.25], ["In", "4e", 0, 0.6494, 0.25], ["Br", "4e", 0, 0.8894, 0.25], ["Br", "8f", 0.1381, 0.2086, 0.1345], ["Br", "8f", 0.1718, 0.4301, 0.4532]], "relaxed_in": "r²SCAN+U+rVV10 (U = 1.7 eV on Mn)", "starting_structure": "a calculated one from the Alexandria database"}, "ground_state": {"method": "r²SCAN+U+rVV10", "program": "dft", "energy_above_hull_meV_per_atom": 89, "magnetic_order": "antiferromagnetic", "kind_of_order_is_decided_in_this_method": false}, "notes_on_the_results": {"notes": ["Every transition is moved up by 0.59 eV, which makes the least direct gap 4.26 eV, as in HSE06. That is also its band gap, to within 0.02 eV.", "The transition across r²SCAN+U+rVV10's least direct gap, at a point near k = (0.24, 0, −0.29), is weak: its Kane energy 2|p|²/m is 0.09 eV, as a mean over polarisations. The first transition at that point whose mean Kane energy is 1 eV or more lies 1.31 eV higher.", "Some polarisation reaches 1 per μm at 4.32 eV, and at 4.43 eV all of them do, a spread of 0.11 eV. The first polarisation lies at 10° from a and the last at 56° from c, 66° apart.", "Up to 11 eV, the mean ε₂, smoothed by 0.1 eV, has peaks of 4.7 at 5.8 eV and 3.6 at 8.2 eV.", "The remaining notes are on the crystal's structure and ground state.", "The magnetic order is undecided, since the lowest states are too close to rank with confidence.", "The gap depends on the order: in r²SCAN+U+rVV10 and on the same k-points, another state, with a net moment of 5.0 μB per formula unit, has a gap that is 0.06 eV narrower."]}, "run_times": {"this_property": ["HSE06 single point with band energies (16 atoms, 12 k-points, bands at 6 k-points, spin-polarised): 89 s on 16 vCPUs (Intel Xeon).", "r²SCAN+U+rVV10 single point with independent-particle optics (16 atoms, 84 k-points, 190 bands, k·p interpolation between the k-points, spin-polarised): 5.2 min on 16 vCPUs (Intel Xeon).", "r²SCAN+U+rVV10 single point with independent-particle optics (16 atoms, 84 k-points, 1 k-point for the optics, 66 empty bands, spin-polarised): 2.4 min on 16 vCPUs (Intel Xeon).", "Together these used 2.4 vCPU-hours."]}}